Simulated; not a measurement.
{"material": "amorphous Zn₀.₉Ga₀.₁O₁.₀₅ on 4H-SiC", "family": "amorphous insulators on GaN and silicon carbide", "design": {"channel": "4H-SiC", "host": "Zn", "guest": "Ga", "share": 0.1, "nitrogen": 0}, "what": "one periodic stack of amorphous Zn₀.₉Ga₀.₁O₁.₀₅ and 4H-SiC(0001), with two interfaces", "formula": "Ga6Zn57C120H24O78Si120", "method": "Quenched from the melt with the learned potential PET-MAD, and partly relaxed in r²SCAN with the channel's inner planes held. The barriers use this stack's line-up, HSE06 edges for the channel, and dielectric-dependent PBE0 edges for the vibrating glass. The channel is two mirrored halves, whose backs are capped with hydrogen and face each other across a gap.", "check_against_measurements": {"summary": "Barriers for holes were compared with 18 photoemission values from three groups, mostly of simple oxides on GaN. A change of insulator within one group's values was 0.63 eV off, against 1.03 eV for predicting no change, but among the metal oxides alone it was hardly better than predicting no change. Barriers for electrons failed the same check (1.6 eV off, no better than no change), and oxynitrides, the interface's own dipole and the other properties are unchecked.", "properties": {"barrier for holes": {"bar": "missed, with an error in a change of 0.63 eV, where 0.5 was allowed and predicting no change gives 1.03", "least_change_taken_as_resolved": "0.65 eV"}}, "failed": {"barrier for electrons": "an error in a change of 1.63 eV, against a bar of 0.50 and 1.60 for predicting no change"}}, "known_limit": "Against 12 measured cases on GaN and SiC, ten of this method's conduction edges were within about 0.8 eV, as often high as low. MgO's was about 3 eV too low, and that of an oxide of Al and Ti 1.5 eV too high. So a change in the barrier for electrons between insulators was no better than predicting none.", "caveats": ["By our own rule, a cell is partly crystallised if its cations' strongest Bragg peak is over half a perfect crystal's. Glassy ones have 0.15 to 0.4 of it, and some lie between.", "The hybrid's gaps of these glasses can miss those of real films by about 2 eV either way. Silica's is 9.9 eV against a measured 8.9 (Afanas'ev and Stesmans, 2000), and MgO's barriers on GaN are 2.3 eV for holes and 0.1 for electrons, against a measured 1.2 and 2.8 (Supardan and colleagues, 2019)."], "quench_ps": 14.7, "partly_crystallised": false, "strongest_bragg_peak_of_the_cations": 0.304, "barriers_ev": {"electrons": -1.602, "holes": 1.449}, "r2scan_gap_at_one_k_point_ev": 1.554, "largest_force_left_ev_angstrom": 0.164, "structure_from_learned_potential": {"lattice_angstrom": [[9.228, 5.328, 0.0], [-9.228, 5.328, 0.0], [0.0, 0.0, 48.035]], "sites_fractional": [["Si", 0.003, 0.5052, 0.5689], ["Si", 0.1672, 0.8363, 0.5713], ["Si", 0.0027, 0.003, 0.5705], ["Si", 0.1683, 0.3348, 0.5697], ["Si", 0.3332, 0.6688, 0.5703], ["Si", 0.3371, 0.169, 0.5708], ["Si", 0.5015, 0.5017, 0.5712], ["Si", 0.667, 0.8371, 0.57], ["Si", 0.5017, 0.0017, 0.5715], ["Si", 0.669, 0.3376, 0.5711], ["Si", 0.8343, 0.6718, 0.5698], ["Si", 0.8375, 0.1715, 0.5711], ["C", 0.1687, 0.6716, 0.557], ["C", 0.3351, 0.0011, 0.5579], ["C", 0.1692, 0.1684, 0.5573], ["C", 0.3349, 0.5021, 0.5575], ["C", 0.5004, 0.8358, 0.5573], ["C", 0.5025, 0.3359, 0.5576], ["C", 0.6669, 0.6695, 0.5574], ["C", 0.8357, 0.004, 0.5577], ["C", 0.6689, 0.1694, 0.5584], ["C", 0.8342, 0.5039, 0.5572], ["C", 0.0019, 0.8365, 0.5573], ["C", 0.0016, 0.3362, 0.5571], ["Si", 0.1672, 0.668, 0.518], ["Si", 0.3336, 0.9999, 0.5185], ["Si", 0.1672, 0.1668, 0.5181], ["Si", 0.3338, 0.5004, 0.5182], ["Si", 0.4998, 0.8338, 0.5182], ["Si", 0.5003, 0.3337, 0.5184], ["Si", 0.6664, 0.6669, 0.5182], ["Si", 0.8337, 0.0008, 0.5183], ["Si", 0.6668, 0.167, 0.5186], ["Si", 0.833, 0.5005, 0.518], ["Si", 0.0005, 0.8339, 0.5181], ["Si", 1.0, 0.3334, 0.518], ["C", 0.1667, 0.5, 0.5051], ["C", 0.3333, 0.8333, 0.5051], ["C", 0.1667, 1.0, 0.5051], ["C", 0.3333, 0.3333, 0.5051], ["C", 0.5, 0.6667, 0.5051], ["C", 0.5, 0.1667, 0.5051], ["C", 0.6667, 0.5, 0.5051], ["C", 0.8333, 0.8333, 0.5051], ["C", 0.6667, 1.0, 0.5051], ["C", 0.8333, 0.3333, 0.5051], ["C", 0.0, 0.6667, 0.5051], ["C", 0.0, 0.1667, 0.5051], ["Si", 0.1667, 0.5, 0.4657], ["Si", 0.3333, 0.8333, 0.4657], ["Si", 0.1667, 1.0, 0.4657], ["Si", 0.3333, 0.3333, 0.4657], ["Si", 0.5, 0.6667, 0.4657], ["Si", 0.5, 0.1667, 0.4657], ["Si", 0.6667, 0.5, 0.4657], ["Si", 0.8333, 0.8333, 0.4657], ["Si", 0.6667, 1.0, 0.4657], ["Si", 0.8333, 0.3333, 0.4657], ["Si", 0.0, 0.6667, 0.4657], ["Si", 0.0, 0.1667, 0.4657], ["C", 0.1667, 0.6667, 0.4525], ["C", 0.3333, 0.0, 0.4525], ["C", 0.1667, 0.1667, 0.4525], ["C", 0.3333, 0.5, 0.4525], ["C", 0.5, 0.8333, 0.4525], ["C", 0.5, 0.3333, 0.4525], ["C", 0.6667, 0.6667, 0.4525], ["C", 0.8333, 0.0, 0.4525], ["C", 0.6667, 0.1667, 0.4525], ["C", 0.8333, 0.5, 0.4525], ["C", 0.0, 0.8333, 0.4525], ["C", 0.0, 0.3333, 0.4525], ["Si", 0.1667, 0.6667, 0.4132], ["Si", 0.3333, 0.0, 0.4132], ["Si", 0.1667, 0.1667, 0.4132], ["Si", 0.3333, 0.5, 0.4132], ["Si", 0.5, 0.8333, 0.4132], ["Si", 0.5, 0.3333, 0.4132], ["Si", 0.6667, 0.6667, 0.4132], ["Si", 0.8333, 0.0, 0.4132], ["Si", 0.6667, 0.1667, 0.4132], ["Si", 0.8333, 0.5, 0.4132], ["Si", 0.0, 0.8333, 0.4132], ["Si", 0.0, 0.3333, 0.4132], ["C", 1.0, 0.5, 0.4003], ["C", 0.1667, 0.8333, 0.4003], ["C", 0.0, 0.0, 0.4003], ["C", 0.1667, 0.3333, 0.4003], ["C", 0.3333, 0.6667, 0.4003], ["C", 0.3333, 0.1667, 0.4003], ["C", 0.5, 0.5, 0.4003], ["C", 0.6667, 0.8333, 0.4003], ["C", 0.5, 1.0, 0.4003], ["C", 0.6667, 0.3333, 0.4003], ["C", 0.8333, 0.6667, 0.4003], ["C", 0.8333, 0.1667, 0.4003], ["Si", 1.0, 0.5, 0.3608], ["Si", 0.1667, 0.8333, 0.3608], ["Si", 0.0, 0.0, 0.3608], ["Si", 0.1667, 0.3333, 0.3608], ["Si", 0.3333, 0.6667, 0.3608], ["Si", 0.3333, 0.1667, 0.3608], ["Si", 0.5, 0.5, 0.3608], ["Si", 0.6667, 0.8333, 0.3608], ["Si", 0.5, 1.0, 0.3608], ["Si", 0.6667, 0.3333, 0.3608], ["Si", 0.8333, 0.6667, 0.3608], ["Si", 0.8333, 0.1667, 0.3608], ["C", 0.1667, 0.6667, 0.3477], ["C", 0.3333, 0.0, 0.3477], ["C", 0.1667, 0.1667, 0.3477], ["C", 0.3333, 0.5, 0.3477], ["C", 0.5, 0.8333, 0.3477], ["C", 0.5, 0.3333, 0.3477], ["C", 0.6667, 0.6667, 0.3477], ["C", 0.8333, 0.0, 0.3477], ["C", 0.6667, 0.1667, 0.3477], ["C", 0.8333, 0.5, 0.3477], ["C", 0.0, 0.8333, 0.3477], ["C", 0.0, 0.3333, 0.3477], ["H", 0.1667, 0.6667, 0.3254], ["H", 0.3333, 0.0, 0.3254], ["H", 0.1667, 0.1667, 0.3254], ["H", 0.3333, 0.5, 0.3254], ["H", 0.5, 0.8333, 0.3254], ["H", 0.5, 0.3333, 0.3254], ["H", 0.6667, 0.6667, 0.3254], ["H", 0.8333, 0.0, 0.3254], ["H", 0.6667, 0.1667, 0.3254], ["H", 0.8333, 0.5, 0.3254], ["H", 0.0, 0.8333, 0.3254], ["H", 0.0, 0.3333, 0.3254], ["Si", 0.9994, 0.5008, 0.9993], ["Si", 0.1669, 0.8338, 0.9993], ["Si", 0.999, 0.0005, 0.0004], ["Si", 0.1656, 0.3336, 0.9996], ["Si", 0.333, 0.6682, 0.9997], ["Si", 0.3345, 0.169, 0.9998], ["Si", 0.4986, 0.4989, 0.0004], ["Si", 0.6643, 0.8312, 0.9992], ["Si", 0.5024, 0.0025, 0.9984], ["Si", 0.6646, 0.3343, 0.9993], ["Si", 0.8329, 0.6672, 0.9991], ["Si", 0.8329, 0.1672, 0.0001], ["C", 0.1664, 0.6677, 0.0127], ["C", 0.3341, 0.0007, 0.0121], ["C", 0.1661, 0.1672, 0.0128], ["C", 0.3317, 0.5008, 0.0128], ["C", 0.4996, 0.8347, 0.0123], ["C", 0.4993, 0.3335, 0.0134], ["C", 0.6665, 0.6665, 0.0129], ["C", 0.8317, 0.9989, 0.0128], ["C", 0.6665, 0.1679, 0.0127], ["C", 0.8328, 0.5008, 0.0123], ["C", 0.0001, 0.8341, 0.0127], ["C", 0.9998, 0.3344, 0.0129], ["Si", 0.1667, 0.6669, 0.0521], ["Si", 0.3336, 1.0, 0.0519], ["Si", 0.1666, 0.1668, 0.0523], ["Si", 0.3328, 0.5002, 0.0522], ["Si", 0.4999, 0.8337, 0.052], ["Si", 0.5, 0.3332, 0.0524], ["Si", 0.6669, 0.6667, 0.0522], ["Si", 0.8329, 0.9995, 0.0522], ["Si", 0.6664, 0.1668, 0.0521], ["Si", 0.8331, 0.5001, 0.0519], ["Si", 1.0, 0.8334, 0.0522], ["Si", 0.0, 0.3338, 0.0522], ["C", 0.1667, 0.5, 0.0654], ["C", 0.3333, 0.8333, 0.0654], ["C", 0.1667, 1.0, 0.0654], ["C", 0.3333, 0.3333, 0.0654], ["C", 0.5, 0.6667, 0.0654], ["C", 0.5, 0.1667, 0.0654], ["C", 0.6667, 0.5, 0.0654], ["C", 0.8333, 0.8333, 0.0654], ["C", 0.6667, 1.0, 0.0654], ["C", 0.8333, 0.3333, 0.0654], ["C", 0.0, 0.6667, 0.0654], ["C", 0.0, 0.1667, 0.0654], ["Si", 0.1667, 0.5, 0.1048], ["Si", 0.3333, 0.8333, 0.1048], ["Si", 0.1667, 1.0, 0.1048], ["Si", 0.3333, 0.3333, 0.1048], ["Si", 0.5, 0.6667, 0.1048], ["Si", 0.5, 0.1667, 0.1048], ["Si", 0.6667, 0.5, 0.1048], ["Si", 0.8333, 0.8333, 0.1048], ["Si", 0.6667, 1.0, 0.1048], ["Si", 0.8333, 0.3333, 0.1048], ["Si", 0.0, 0.6667, 0.1048], ["Si", 0.0, 0.1667, 0.1048], ["C", 0.1667, 0.6667, 0.118], ["C", 0.3333, 0.0, 0.118], ["C", 0.1667, 0.1667, 0.118], ["C", 0.3333, 0.5, 0.118], ["C", 0.5, 0.8333, 0.118], ["C", 0.5, 0.3333, 0.118], ["C", 0.6667, 0.6667, 0.118], ["C", 0.8333, 0.0, 0.118], ["C", 0.6667, 0.1667, 0.118], ["C", 0.8333, 0.5, 0.118], ["C", 0.0, 0.8333, 0.118], ["C", 0.0, 0.3333, 0.118], ["Si", 0.1667, 0.6667, 0.1573], ["Si", 0.3333, 0.0, 0.1573], ["Si", 0.1667, 0.1667, 0.1573], ["Si", 0.3333, 0.5, 0.1573], ["Si", 0.5, 0.8333, 0.1573], ["Si", 0.5, 0.3333, 0.1573], ["Si", 0.6667, 0.6667, 0.1573], ["Si", 0.8333, 0.0, 0.1573], ["Si", 0.6667, 0.1667, 0.1573], ["Si", 0.8333, 0.5, 0.1573], ["Si", 0.0, 0.8333, 0.1573], ["Si", 0.0, 0.3333, 0.1573], ["C", 1.0, 0.5, 0.1702], ["C", 0.1667, 0.8333, 0.1702], ["C", 0.0, 0.0, 0.1702], ["C", 0.1667, 0.3333, 0.1702], ["C", 0.3333, 0.6667, 0.1702], ["C", 0.3333, 0.1667, 0.1702], ["C", 0.5, 0.5, 0.1702], ["C", 0.6667, 0.8333, 0.1702], ["C", 0.5, 1.0, 0.1702], ["C", 0.6667, 0.3333, 0.1702], ["C", 0.8333, 0.6667, 0.1702], ["C", 0.8333, 0.1667, 0.1702], ["Si", 1.0, 0.5, 0.2097], ["Si", 0.1667, 0.8333, 0.2097], ["Si", 0.0, 0.0, 0.2097], ["Si", 0.1667, 0.3333, 0.2097], ["Si", 0.3333, 0.6667, 0.2097], ["Si", 0.3333, 0.1667, 0.2097], ["Si", 0.5, 0.5, 0.2097], ["Si", 0.6667, 0.8333, 0.2097], ["Si", 0.5, 1.0, 0.2097], ["Si", 0.6667, 0.3333, 0.2097], ["Si", 0.8333, 0.6667, 0.2097], ["Si", 0.8333, 0.1667, 0.2097], ["C", 0.1667, 0.6667, 0.2228], ["C", 0.3333, 0.0, 0.2228], ["C", 0.1667, 0.1667, 0.2228], ["C", 0.3333, 0.5, 0.2228], ["C", 0.5, 0.8333, 0.2228], ["C", 0.5, 0.3333, 0.2228], ["C", 0.6667, 0.6667, 0.2228], ["C", 0.8333, 0.0, 0.2228], ["C", 0.6667, 0.1667, 0.2228], ["C", 0.8333, 0.5, 0.2228], ["C", 0.0, 0.8333, 0.2228], ["C", 0.0, 0.3333, 0.2228], ["H", 0.1667, 0.6667, 0.2451], ["H", 0.3333, 0.0, 0.2451], ["H", 0.1667, 0.1667, 0.2451], ["H", 0.3333, 0.5, 0.2451], ["H", 0.5, 0.8333, 0.2451], ["H", 0.5, 0.3333, 0.2451], ["H", 0.6667, 0.6667, 0.2451], ["H", 0.8333, 0.0, 0.2451], ["H", 0.6667, 0.1667, 0.2451], ["H", 0.8333, 0.5, 0.2451], ["H", 0.0, 0.8333, 0.2451], ["H", 0.0, 0.3333, 0.2451], ["O", 0.1999, 0.4431, 0.8163], ["O", 0.1584, 0.3313, 0.9652], ["Zn", 0.0121, 0.3577, 0.6249], ["O", 0.5542, 0.4812, 0.9133], ["Ga", 0.0033, 0.845, 0.6305], ["O", 0.8457, 0.8546, 0.6474], ["O", 0.4143, 0.0082, 0.7683], ["Zn", 0.2106, 0.4002, 0.6784], ["Zn", 0.1814, 0.0865, 0.6862], ["O", 0.5094, 0.6804, 0.6488], ["O", 0.1087, 0.9569, 0.9109], ["O", 0.9746, 0.1478, 0.9067], ["Ga", 0.88, 0.189, 0.7682], ["O", 0.282, 0.2195, 0.7142], ["O", 0.344, 0.8393, 0.6557], ["Zn", 0.4801, 0.3206, 0.7159], ["Ga", 0.7357, 0.6397, 0.7377], ["O", 0.0066, 0.5109, 0.6028], ["Zn", 0.7931, 0.1386, 0.887], ["Zn", 0.1339, 0.2602, 0.7294], ["Zn", 0.4967, 0.3282, 0.9433], ["Zn", 0.3393, 0.5089, 0.628], ["Zn", 0.0253, 0.8539, 0.8436], ["O", 0.7529, 0.7984, 0.7568], ["O", 0.1046, 0.6369, 0.7891], ["Zn", 0.0575, 0.7681, 0.7199], ["Zn", 0.8283, 0.8361, 0.9468], ["O", 0.504, 0.5048, 0.6051], ["Zn", 0.2033, 0.1465, 0.8406], ["Zn", 0.006, 0.3246, 0.8284], ["Zn", 0.3347, 0.0089, 0.6309], ["Zn", 0.4854, 0.8261, 0.6279], ["Zn", 0.8183, 0.5276, 0.6757], ["O", 0.16, 0.8381, 0.6059], ["O", 0.2205, 0.9765, 0.8542], ["Zn", 0.5267, 0.0219, 0.6754], ["O", 0.1468, 0.4899, 0.9073], ["O", 0.8416, 0.6762, 0.9648], ["O", 0.4959, 0.1616, 0.6543], ["Zn", 0.1848, 0.1767, 0.6257], ["Zn", 0.4914, 0.3378, 0.6459], ["Zn", 0.1159, 0.3189, 0.8857], ["O", 0.5757, 0.6533, 0.8556], ["Ga", 0.962, 0.6889, 0.7869], ["Zn", 0.753, 0.5866, 0.9088], ["Zn", 0.8493, 0.514, 0.6235], ["O", 0.5524, 0.5236, 0.7236], ["O", 0.4661, 0.7526, 0.7566], ["O", 0.6591, 0.8199, 0.9652], ["Zn", 0.9921, 0.1715, 0.9458], ["Ga", 0.5498, 0.6234, 0.6829], ["O", 0.328, 0.6693, 0.6042], ["Zn", 0.8711, 0.8762, 0.6859], ["Zn", 0.5595, 0.1079, 0.7351], ["O", 0.0056, 0.1316, 0.7569], ["Zn", 0.6376, 0.8818, 0.7311], ["O", 0.8857, 0.7029, 0.8211], ["O", 0.8479, 0.1792, 0.606], ["O", 0.1657, 0.8347, 0.9648], ["O", 0.9985, 0.0033, 0.9654], ["O", 0.1579, 0.0072, 0.6503], ["O", 0.6848, 0.7896, 0.7018], ["O", 0.9348, 0.6067, 0.9071], ["Zn", 0.4054, 0.5697, 0.7369], ["Zn", 0.5866, 0.7228, 0.7844], ["Zn", 0.5612, 0.9796, 0.7864], ["O", 0.637, 0.2901, 0.7191], ["O", 0.2788, 0.3272, 0.8637], ["O", 0.309, 0.3324, 0.6524], ["O", 0.7154, 0.0664, 0.6574], ["O", 0.9345, 0.3622, 0.7506], ["Zn", 0.5037, 0.6347, 0.9434], ["O", 0.7579, 0.2572, 0.9102], ["Zn", 0.2969, 0.373, 0.7899], ["O", 0.3627, 0.5779, 0.6973], ["O", 0.3398, 0.1675, 0.6046], ["Zn", 0.8086, 0.4267, 0.7389], ["Zn", 0.6312, 0.7764, 0.8898], ["O", 0.4796, 0.9299, 0.7114], ["Zn", 0.1225, 0.5275, 0.7573], ["O", 0.4711, 0.7306, 0.9137], ["O", 0.6548, 0.3293, 0.9653], ["O", 0.8587, 0.1793, 0.8063], ["Zn", 0.204, 0.6307, 0.82], ["Zn", 0.6702, 0.1944, 0.6311], ["Zn", 0.6669, 0.6721, 0.6277], ["O", 0.9835, 0.6781, 0.6498], ["O", 0.9818, 0.0135, 0.8486], ["O", 0.4928, 0.4891, 0.9667], ["O", 0.6644, 0.8425, 0.604], ["O", 0.4103, 0.1716, 0.9056], ["O", 0.3346, 0.1731, 0.9657], ["Zn", 0.254, 0.0344, 0.782], ["Zn", 0.288, 0.6756, 0.8914], ["O", 0.6958, 0.0604, 0.7541], ["Zn", 0.9646, 0.975, 0.8907], ["O", 0.5019, 0.5387, 0.8031], ["O", 0.5038, 0.0014, 0.6059], ["O", 0.514, 0.0094, 0.9641], ["O", 0.1641, 0.3303, 0.6038], ["Zn", 0.4189, 0.334, 0.8893], ["O", 0.6789, 0.3472, 0.6053], ["Zn", 0.8165, 0.0171, 0.8316], ["Zn", 0.8087, 0.9986, 0.629], ["O", 0.3253, 0.6875, 0.8507], ["O", 0.8021, 0.5634, 0.7663], ["O", 0.8318, 0.3683, 0.656], ["O", 0.2365, 0.4283, 0.7552], ["O", 0.0757, 0.8648, 0.7677], ["O", 0.2665, 0.1882, 0.8022], ["Zn", 0.4073, 0.8512, 0.9389], ["O", 0.8363, 0.6796, 0.6043], ["Zn", 0.9315, 0.4312, 0.899], ["O", 0.8007, 0.7984, 0.9075], ["O", 0.1809, 0.6893, 0.7246], ["O", 0.159, 0.4967, 0.6494], ["Zn", 0.1818, 0.0134, 0.9469], ["O", 0.6251, 0.8847, 0.81], ["O", 0.3348, 0.6685, 0.965], ["O", 0.3067, 0.8509, 0.9058], ["Zn", 0.3383, 0.8299, 0.7465], ["Ga", 0.2748, 0.9919, 0.8922], ["Zn", 0.167, 0.4994, 0.9469], ["Zn", 0.6804, 0.6248, 0.8261], ["O", 0.8579, 0.6081, 0.713], ["O", 0.6937, 0.9637, 0.8662], ["Zn", 0.3179, 0.7321, 0.6904], ["Zn", 0.0044, 0.6703, 0.9442], ["Zn", 0.9606, 0.9421, 0.7509], ["Zn", 0.1624, 0.6739, 0.6356], ["Zn", 0.5255, 0.8208, 0.8456], ["O", 0.9524, 0.3205, 0.8653], ["O", 0.0052, 0.0034, 0.6048], ["O", 0.6358, 0.524, 0.6638], ["O", 0.0262, 0.9254, 0.7107], ["Zn", 0.3769, 0.5134, 0.8417], ["O", 0.0069, 0.5091, 0.9652], ["Zn", 0.8767, 0.2381, 0.6765], ["O", 0.833, 0.1658, 0.9662], ["O", 0.0353, 0.2362, 0.6927], ["Zn", 0.6837, 0.1852, 0.9454]]}, "structure_after_r2scan": {"lattice_angstrom": [[9.228, 5.328, 0.0], [-9.228, 5.328, 0.0], [0.0, 0.0, 48.035]], "sites_fractional": [["Si", 0.0014, 0.5017, 0.5692], ["Si", 0.165, 0.8332, 0.5708], ["Si", 0.0001, 0.0003, 0.5705], ["Si", 0.165, 0.3324, 0.5705], ["Si", 0.3312, 0.6655, 0.5703], ["Si", 0.3357, 0.1669, 0.5709], ["Si", 0.4995, 0.4986, 0.5709], ["Si", 0.6646, 0.8335, 0.57], ["Si", 0.4994, 0.9982, 0.5714], ["Si", 0.6658, 0.3338, 0.5713], ["Si", 0.8327, 0.6692, 0.5695], ["Si", 0.8347, 0.1679, 0.5714], ["C", 0.1667, 0.6684, 0.5572], ["C", 0.3332, 0.999, 0.5581], ["C", 0.1674, 0.1666, 0.5579], ["C", 0.3325, 0.499, 0.5577], ["C", 0.4984, 0.8327, 0.5574], ["C", 0.5006, 0.3332, 0.5576], ["C", 0.6654, 0.6669, 0.5574], ["C", 0.8334, 0.001, 0.558], ["C", 0.6667, 0.1667, 0.5586], ["C", 0.8325, 0.5007, 0.5576], ["C", 0.0001, 0.8344, 0.5574], ["C", 0.9993, 0.3333, 0.5574], ["Si", 0.1669, 0.6673, 0.518], ["Si", 0.3333, 0.9996, 0.5185], ["Si", 0.1669, 0.1666, 0.5183], ["Si", 0.3332, 0.4996, 0.5183], ["Si", 0.4995, 0.8332, 0.5182], ["Si", 0.5001, 0.3332, 0.5183], ["Si", 0.6661, 0.6665, 0.5181], ["Si", 0.8334, 0.0004, 0.5183], ["Si", 0.6666, 0.1665, 0.5187], ["Si", 0.8327, 0.4998, 0.5181], ["Si", 0.0002, 0.8337, 0.518], ["Si", 0.9997, 0.3329, 0.5181], ["C", 0.1667, 0.5, 0.5051], ["C", 0.3333, 0.8333, 0.5051], ["C", 0.1667, 1.0, 0.5051], ["C", 0.3333, 0.3333, 0.5051], ["C", 0.5, 0.6667, 0.5051], ["C", 0.5, 0.1667, 0.5051], ["C", 0.6667, 0.5, 0.5051], ["C", 0.8333, 0.8333, 0.5051], ["C", 0.6667, 1.0, 0.5051], ["C", 0.8333, 0.3333, 0.5051], ["C", 0.0, 0.6667, 0.5051], ["C", 0.0, 0.1667, 0.5051], ["Si", 0.1667, 0.5, 0.4657], ["Si", 0.3333, 0.8333, 0.4657], ["Si", 0.1667, 1.0, 0.4657], ["Si", 0.3333, 0.3333, 0.4657], ["Si", 0.5, 0.6667, 0.4657], ["Si", 0.5, 0.1667, 0.4657], ["Si", 0.6667, 0.5, 0.4657], ["Si", 0.8333, 0.8333, 0.4657], ["Si", 0.6667, 1.0, 0.4657], ["Si", 0.8333, 0.3333, 0.4657], ["Si", 0.0, 0.6667, 0.4657], ["Si", 0.0, 0.1667, 0.4657], ["C", 0.1667, 0.6667, 0.4525], ["C", 0.3333, 0.0, 0.4525], ["C", 0.1667, 0.1667, 0.4525], ["C", 0.3333, 0.5, 0.4525], ["C", 0.5, 0.8333, 0.4525], ["C", 0.5, 0.3333, 0.4525], ["C", 0.6667, 0.6667, 0.4525], ["C", 0.8333, 0.0, 0.4525], ["C", 0.6667, 0.1667, 0.4525], ["C", 0.8333, 0.5, 0.4525], ["C", 0.0, 0.8333, 0.4525], ["C", 0.0, 0.3333, 0.4525], ["Si", 0.1667, 0.6667, 0.4132], ["Si", 0.3333, 0.0, 0.4132], ["Si", 0.1667, 0.1667, 0.4132], ["Si", 0.3333, 0.5, 0.4132], ["Si", 0.5, 0.8333, 0.4132], ["Si", 0.5, 0.3333, 0.4132], ["Si", 0.6667, 0.6667, 0.4132], ["Si", 0.8333, 0.0, 0.4132], ["Si", 0.6667, 0.1667, 0.4132], ["Si", 0.8333, 0.5, 0.4132], ["Si", 0.0, 0.8333, 0.4132], ["Si", 0.0, 0.3333, 0.4132], ["C", 1.0, 0.5, 0.4003], ["C", 0.1667, 0.8333, 0.4003], ["C", 0.0, 0.0, 0.4003], ["C", 0.1667, 0.3333, 0.4003], ["C", 0.3333, 0.6667, 0.4003], ["C", 0.3333, 0.1667, 0.4003], ["C", 0.5, 0.5, 0.4003], ["C", 0.6667, 0.8333, 0.4003], ["C", 0.5, 1.0, 0.4003], ["C", 0.6667, 0.3333, 0.4003], ["C", 0.8333, 0.6667, 0.4003], ["C", 0.8333, 0.1667, 0.4003], ["Si", 1.0, 0.5, 0.3608], ["Si", 0.1667, 0.8333, 0.3608], ["Si", 0.0, 0.0, 0.3608], ["Si", 0.1667, 0.3333, 0.3608], ["Si", 0.3333, 0.6667, 0.3608], ["Si", 0.3333, 0.1667, 0.3608], ["Si", 0.5, 0.5, 0.3608], ["Si", 0.6667, 0.8333, 0.3608], ["Si", 0.5, 1.0, 0.3608], ["Si", 0.6667, 0.3333, 0.3608], ["Si", 0.8333, 0.6667, 0.3608], ["Si", 0.8333, 0.1667, 0.3608], ["C", 0.1667, 0.6667, 0.3477], ["C", 0.3333, 0.0, 0.3477], ["C", 0.1667, 0.1667, 0.3477], ["C", 0.3333, 0.5, 0.3477], ["C", 0.5, 0.8333, 0.3477], ["C", 0.5, 0.3333, 0.3477], ["C", 0.6667, 0.6667, 0.3477], ["C", 0.8333, 0.0, 0.3477], ["C", 0.6667, 0.1667, 0.3477], ["C", 0.8333, 0.5, 0.3477], ["C", 0.0, 0.8333, 0.3477], ["C", 0.0, 0.3333, 0.3477], ["H", 0.1667, 0.6667, 0.3254], ["H", 0.3333, 0.0, 0.3254], ["H", 0.1667, 0.1667, 0.3254], ["H", 0.3333, 0.5, 0.3254], ["H", 0.5, 0.8333, 0.3254], ["H", 0.5, 0.3333, 0.3254], ["H", 0.6667, 0.6667, 0.3254], ["H", 0.8333, 0.0, 0.3254], ["H", 0.6667, 0.1667, 0.3254], ["H", 0.8333, 0.5, 0.3254], ["H", 0.0, 0.8333, 0.3254], ["H", 0.0, 0.3333, 0.3254], ["Si", 0.0002, 0.4984, 1.0], ["Si", 0.1668, 0.8327, 0.9997], ["Si", 0.9995, 0.9984, 0.0004], ["Si", 0.165, 0.3303, 0.9999], ["Si", 0.3323, 0.6665, 0.0003], ["Si", 0.3348, 0.1676, 0.9994], ["Si", 0.4997, 0.5005, 0.0006], ["Si", 0.6667, 0.8323, 0.9999], ["Si", 0.5021, 0.0014, 0.9989], ["Si", 0.6662, 0.3327, 0.9997], ["Si", 0.8334, 0.6647, 0.9997], ["Si", 0.8333, 0.1661, 0.0004], ["C", 0.1665, 0.6669, 0.013], ["C", 0.334, 0.9998, 0.0122], ["C", 0.1668, 0.165, 0.0127], ["C", 0.3315, 0.4992, 0.0128], ["C", 0.4999, 0.8334, 0.0124], ["C", 0.4999, 0.3334, 0.013], ["C", 0.6677, 0.6664, 0.0131], ["C", 0.8335, 0.9989, 0.0129], ["C", 0.6666, 0.1663, 0.0129], ["C", 0.8335, 0.4989, 0.0126], ["C", 0.0004, 0.8324, 0.0128], ["C", 0.0002, 0.3325, 0.0132], ["Si", 0.1666, 0.6668, 0.0523], ["Si", 0.3335, 0.9999, 0.0519], ["Si", 0.1666, 0.1663, 0.0522], ["Si", 0.3326, 0.4997, 0.0523], ["Si", 0.5, 0.8335, 0.0521], ["Si", 0.4999, 0.3332, 0.0522], ["Si", 0.6671, 0.6666, 0.0523], ["Si", 0.8333, 0.9996, 0.0523], ["Si", 0.6664, 0.1665, 0.0522], ["Si", 0.8332, 0.4996, 0.0521], ["Si", 0.0001, 0.8332, 0.0523], ["Si", 1.0, 0.3333, 0.0523], ["C", 0.1667, 0.5, 0.0654], ["C", 0.3333, 0.8333, 0.0654], ["C", 0.1667, 1.0, 0.0654], ["C", 0.3333, 0.3333, 0.0654], ["C", 0.5, 0.6667, 0.0654], ["C", 0.5, 0.1667, 0.0654], ["C", 0.6667, 0.5, 0.0654], ["C", 0.8333, 0.8333, 0.0654], ["C", 0.6667, 1.0, 0.0654], ["C", 0.8333, 0.3333, 0.0654], ["C", 0.0, 0.6667, 0.0654], ["C", 0.0, 0.1667, 0.0654], ["Si", 0.1667, 0.5, 0.1048], ["Si", 0.3333, 0.8333, 0.1048], ["Si", 0.1667, 1.0, 0.1048], ["Si", 0.3333, 0.3333, 0.1048], ["Si", 0.5, 0.6667, 0.1048], ["Si", 0.5, 0.1667, 0.1048], ["Si", 0.6667, 0.5, 0.1048], ["Si", 0.8333, 0.8333, 0.1048], ["Si", 0.6667, 1.0, 0.1048], ["Si", 0.8333, 0.3333, 0.1048], ["Si", 0.0, 0.6667, 0.1048], ["Si", 0.0, 0.1667, 0.1048], ["C", 0.1667, 0.6667, 0.118], ["C", 0.3333, 0.0, 0.118], ["C", 0.1667, 0.1667, 0.118], ["C", 0.3333, 0.5, 0.118], ["C", 0.5, 0.8333, 0.118], ["C", 0.5, 0.3333, 0.118], ["C", 0.6667, 0.6667, 0.118], ["C", 0.8333, 0.0, 0.118], ["C", 0.6667, 0.1667, 0.118], ["C", 0.8333, 0.5, 0.118], ["C", 0.0, 0.8333, 0.118], ["C", 0.0, 0.3333, 0.118], ["Si", 0.1667, 0.6667, 0.1573], ["Si", 0.3333, 0.0, 0.1573], ["Si", 0.1667, 0.1667, 0.1573], ["Si", 0.3333, 0.5, 0.1573], ["Si", 0.5, 0.8333, 0.1573], ["Si", 0.5, 0.3333, 0.1573], ["Si", 0.6667, 0.6667, 0.1573], ["Si", 0.8333, 0.0, 0.1573], ["Si", 0.6667, 0.1667, 0.1573], ["Si", 0.8333, 0.5, 0.1573], ["Si", 0.0, 0.8333, 0.1573], ["Si", 0.0, 0.3333, 0.1573], ["C", 1.0, 0.5, 0.1702], ["C", 0.1667, 0.8333, 0.1702], ["C", 0.0, 0.0, 0.1702], ["C", 0.1667, 0.3333, 0.1702], ["C", 0.3333, 0.6667, 0.1702], ["C", 0.3333, 0.1667, 0.1702], ["C", 0.5, 0.5, 0.1702], ["C", 0.6667, 0.8333, 0.1702], ["C", 0.5, 1.0, 0.1702], ["C", 0.6667, 0.3333, 0.1702], ["C", 0.8333, 0.6667, 0.1702], ["C", 0.8333, 0.1667, 0.1702], ["Si", 1.0, 0.5, 0.2097], ["Si", 0.1667, 0.8333, 0.2097], ["Si", 0.0, 0.0, 0.2097], ["Si", 0.1667, 0.3333, 0.2097], ["Si", 0.3333, 0.6667, 0.2097], ["Si", 0.3333, 0.1667, 0.2097], ["Si", 0.5, 0.5, 0.2097], ["Si", 0.6667, 0.8333, 0.2097], ["Si", 0.5, 1.0, 0.2097], ["Si", 0.6667, 0.3333, 0.2097], ["Si", 0.8333, 0.6667, 0.2097], ["Si", 0.8333, 0.1667, 0.2097], ["C", 0.1667, 0.6667, 0.2228], ["C", 0.3333, 0.0, 0.2228], ["C", 0.1667, 0.1667, 0.2228], ["C", 0.3333, 0.5, 0.2228], ["C", 0.5, 0.8333, 0.2228], ["C", 0.5, 0.3333, 0.2228], ["C", 0.6667, 0.6667, 0.2228], ["C", 0.8333, 0.0, 0.2228], ["C", 0.6667, 0.1667, 0.2228], ["C", 0.8333, 0.5, 0.2228], ["C", 0.0, 0.8333, 0.2228], ["C", 0.0, 0.3333, 0.2228], ["H", 0.1667, 0.6667, 0.2451], ["H", 0.3333, 0.0, 0.2451], ["H", 0.1667, 0.1667, 0.2451], ["H", 0.3333, 0.5, 0.2451], ["H", 0.5, 0.8333, 0.2451], ["H", 0.5, 0.3333, 0.2451], ["H", 0.6667, 0.6667, 0.2451], ["H", 0.8333, 0.0, 0.2451], ["H", 0.6667, 0.1667, 0.2451], ["H", 0.8333, 0.5, 0.2451], ["H", 0.0, 0.8333, 0.2451], ["H", 0.0, 0.3333, 0.2451], ["O", 0.2027, 0.4137, 0.8164], ["O", 0.157, 0.3223, 0.9656], ["Zn", 0.0042, 0.3549, 0.6275], ["O", 0.5527, 0.4314, 0.9113], ["Ga", 0.9968, 0.8308, 0.6302], ["O", 0.8413, 0.8418, 0.6476], ["O", 0.3965, 0.9567, 0.7675], ["Zn", 0.2, 0.3641, 0.6778], ["Zn", 0.1738, 0.0468, 0.6866], ["O", 0.5043, 0.6653, 0.6491], ["O", 0.152, 0.9913, 0.9074], ["O", 0.9635, 0.1193, 0.9076], ["Ga", 0.8694, 0.1423, 0.7687], ["O", 0.2732, 0.1823, 0.7136], ["O", 0.3376, 0.8202, 0.6551], ["Zn", 0.4727, 0.283, 0.7154], ["Ga", 0.7252, 0.5978, 0.738], ["O", 0.0047, 0.506, 0.6035], ["Zn", 0.7834, 0.1117, 0.8866], ["Zn", 0.1237, 0.2205, 0.7291], ["Zn", 0.5028, 0.3435, 0.9473], ["Zn", 0.3346, 0.4973, 0.6277], ["Zn", 0.9954, 0.8103, 0.8414], ["O", 0.7456, 0.7572, 0.7572], ["O", 0.0898, 0.5864, 0.7915], ["Zn", 0.0456, 0.7224, 0.7136], ["Zn", 0.8255, 0.8256, 0.9469], ["O", 0.5017, 0.4983, 0.6049], ["Zn", 0.2087, 0.1045, 0.8423], ["Zn", 0.0092, 0.291, 0.829], ["Zn", 0.3319, 0.9975, 0.6301], ["Zn", 0.4857, 0.817, 0.6279], ["Zn", 0.8078, 0.4963, 0.6745], ["O", 0.1563, 0.8312, 0.6056], ["O", 0.1917, 0.9077, 0.8498], ["Zn", 0.5085, 0.9928, 0.6757], ["O", 0.143, 0.46, 0.9081], ["O", 0.8422, 0.6698, 0.9654], ["O", 0.4915, 0.1437, 0.6544], ["Zn", 0.1765, 0.1641, 0.6254], ["Zn", 0.4866, 0.3189, 0.6406], ["Zn", 0.1147, 0.2869, 0.8867], ["O", 0.5726, 0.6141, 0.8555], ["Ga", 0.9509, 0.6421, 0.7876], ["Zn", 0.75, 0.5572, 0.9085], ["Zn", 0.8409, 0.5065, 0.6225], ["O", 0.5404, 0.4799, 0.726], ["O", 0.4542, 0.7138, 0.7567], ["O", 0.6657, 0.8261, 0.9657], ["Zn", 0.9863, 0.1638, 0.9459], ["Ga", 0.5403, 0.5921, 0.6816], ["O", 0.324, 0.6621, 0.6045], ["Zn", 0.8614, 0.8432, 0.6861], ["Zn", 0.5556, 0.0737, 0.7372], ["O", 0.9917, 0.0852, 0.7552], ["Zn", 0.6273, 0.8438, 0.7306], ["O", 0.8658, 0.6462, 0.8214], ["O", 0.8418, 0.1717, 0.6064], ["O", 0.1676, 0.8325, 0.9646], ["O", 0.9991, 0.9962, 0.9652], ["O", 0.1532, 0.9899, 0.6496], ["O", 0.6774, 0.7459, 0.7028], ["O", 0.9345, 0.5832, 0.9078], ["Zn", 0.3946, 0.5307, 0.7368], ["Zn", 0.58, 0.6831, 0.7843], ["Zn", 0.5353, 0.9187, 0.7856], ["O", 0.6292, 0.2518, 0.7198], ["O", 0.2735, 0.2876, 0.8653], ["O", 0.3073, 0.3191, 0.6509], ["O", 0.7022, 0.0403, 0.6571], ["O", 0.9261, 0.3185, 0.7516], ["Zn", 0.5006, 0.6575, 0.9464], ["O", 0.7547, 0.236, 0.9097], ["Zn", 0.2984, 0.3339, 0.7911], ["O", 0.3566, 0.5383, 0.6971], ["O", 0.3403, 0.1651, 0.605], ["Zn", 0.8052, 0.3876, 0.7387], ["Zn", 0.6384, 0.7427, 0.8891], ["O", 0.4866, 0.9067, 0.7116], ["Zn", 0.1124, 0.469, 0.7639], ["O", 0.4744, 0.6993, 0.9105], ["O", 0.6585, 0.3271, 0.9657], ["O", 0.8655, 0.1436, 0.8067], ["Zn", 0.2003, 0.5983, 0.8222], ["Zn", 0.6651, 0.1762, 0.6308], ["Zn", 0.6631, 0.664, 0.6272], ["O", 0.9765, 0.6615, 0.6496], ["O", 0.976, 0.9789, 0.8492], ["O", 0.4968, 0.5014, 0.9667], ["O", 0.6603, 0.8344, 0.6043], ["O", 0.4368, 0.1194, 0.8771], ["O", 0.3374, 0.1714, 0.965], ["Zn", 0.2484, 0.9901, 0.7842], ["Zn", 0.2912, 0.6495, 0.8936], ["O", 0.6846, 0.0162, 0.7557], ["Zn", 0.9714, 0.9557, 0.8911], ["O", 0.4974, 0.4971, 0.8019], ["O", 0.5, 0.994, 0.6059], ["O", 0.5075, 0.0058, 0.9645], ["O", 0.157, 0.3276, 0.6049], ["Zn", 0.4372, 0.2859, 0.8859], ["O", 0.6713, 0.3391, 0.606], ["Zn", 0.8093, 0.9823, 0.8321], ["Zn", 0.8109, 0.99, 0.6282], ["O", 0.3224, 0.6544, 0.8525], ["O", 0.7956, 0.5213, 0.7658], ["O", 0.8364, 0.3454, 0.655], ["O", 0.2303, 0.384, 0.756], ["O", 0.0643, 0.8253, 0.7722], ["O", 0.2629, 0.1483, 0.8033], ["Zn", 0.3539, 0.8485, 0.9443], ["O", 0.8353, 0.6761, 0.6042], ["Zn", 0.9332, 0.4077, 0.8985], ["O", 0.8105, 0.7749, 0.9081], ["O", 0.1737, 0.6547, 0.7189], ["O", 0.1646, 0.4976, 0.6523], ["Zn", 0.1781, 0.0118, 0.9459], ["O", 0.6146, 0.843, 0.8104], ["O", 0.3302, 0.667, 0.9653], ["O", 0.2811, 0.8138, 0.9078], ["Zn", 0.331, 0.7911, 0.7408], ["Ga", 0.2746, 0.9514, 0.8857], ["Zn", 0.1654, 0.4877, 0.9472], ["Zn", 0.6648, 0.5712, 0.8258], ["O", 0.8442, 0.5641, 0.7123], ["O", 0.6911, 0.9324, 0.8666], ["Zn", 0.2792, 0.6625, 0.6831], ["Zn", 0.9963, 0.6532, 0.9447], ["Zn", 0.9558, 0.8967, 0.7523], ["Zn", 0.1603, 0.6673, 0.6317], ["Zn", 0.5216, 0.7874, 0.8468], ["O", 0.9524, 0.2935, 0.8656], ["O", 0.0007, 0.9982, 0.6052], ["O", 0.6298, 0.4993, 0.662], ["O", 0.0178, 0.8848, 0.7104], ["Zn", 0.3694, 0.4747, 0.8444], ["O", 0.0096, 0.5035, 0.9659], ["Zn", 0.8601, 0.2018, 0.677], ["O", 0.832, 0.1636, 0.9665], ["O", 0.0241, 0.2076, 0.6925], ["Zn", 0.6805, 0.1779, 0.9455]]}, "definitions": "The barrier for holes is the channel's valence edge less the insulator's, and that for electrons is the insulator's conduction edge less the channel's. By our own rule, the glass's valence edge passes over one filled level for every 20 anions, which in oxides usually puts it 0.2 to 0.7 eV under the highest, and with nitrogen can put it further. Its conduction edge passes over up to as many empty levels that are spread over fewer than ten atoms.", "run_times": ["r²SCAN and HSE06 on the channel's crystal (8 atoms): 8 s on 16 vCPUs (Intel Xeon).", "melt, quench and vibrations of the glass with PET-MAD, 6 runs (131 atoms): 1,532 to 5,170 s each on 4 vCPUs (AMD EPYC, Intel Xeon).", "r²SCAN relaxation of the glass in the DFT code, 6 runs (131 atoms): 187 to 1,003 s each on 16 vCPUs (AMD EPYC, Intel Xeon).", "levels of the glass in the DFT code, once with HSE06 and twice with dielectric-dependent PBE0, 6 runs (131 atoms): 828 to 1,138 s each on 16 vCPUs (Intel Xeon).", "melt and quench of the insulator on the channel with PET-MAD, 10 runs (309 atoms): 700 to 1,623 s each on 16 vCPUs (AMD EPYC, Intel Xeon).", "r²SCAN relaxation of the stack in the DFT code, 10 runs (405 atoms): 390 to 910 s each on 16 vCPUs (AMD EPYC, Intel Xeon)."]}